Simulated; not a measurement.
{"formula": "Sc4RhPt2Ag", "space_group": "R-3m", "property": "Bader charges", "method": {"name": "r²SCAN, with Bader's analysis of the density", "program": "our DFT code", "known_error": "In our tests on over 100 crystals, our DFT code's and VASP's mean charges of an element differed by 0.01 e in the median, and by about 0.3 e at most, in perchlorates, where our DFT code's match a calculation with all the electrons."}, "notes": ["A Bader charge is not an oxidation state: in a salt it's usually smaller, and in an alloy it also counts how the atoms share the space.", "Our own script averages the atoms' charges, and gives any maximum of the density on a bond between two like atoms of a non-metal or metalloid to those atoms.", "Electrons between the atoms, as in an electride, count as an atom's unless the density has a maximum there.", "The values leave out spin–orbit coupling."], "structure": {"cell": {"a": 4.652, "c": 22.881}, "sites": [["Sc", "6c", 0, 0, 0.1211], ["Sc", "6c", 0, 0, 0.3721], ["Rh", "3a", 0, 0, 0], ["Pt", "6c", 0, 0, 0.2503], ["Ag", "3b", 0, 0, 0.5]], "relaxed_in": "r²SCAN", "starting_structure": "a calculated one from the Alexandria database"}, "values": {"mean_charges_e": {"Sc": 1.63, "Rh": -1.5, "Pt": -2.04, "Ag": -0.94}, "mean_basin_volumes_Å3": {"Sc": 10.5, "Rh": 23.4, "Pt": 27.7, "Ag": 22.3}}, "ground_state": {"method": "r²SCAN", "program": "our DFT code", "energy_above_hull_meV_per_atom": 11, "magnetic_order": "none"}, "run_times": {"this_property": ["Our DFT code, r²SCAN single point with Bader charges (8 atoms, 784 k-points): 32 s on 4 vCPUs (AMD EPYC)."]}}